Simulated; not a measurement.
{"formula": "GeS2", "space_group": "I-42d", "property": "effective masses", "method": {"name": "r²SCAN without spin–orbit coupling or phonons, as the bare bands' conductivity masses, averaged over each edge's carriers at 300 K", "program": "The DFT code and BoltzTraP2 26.3.1", "known_error": "In our tests against HSE06 with spin–orbit coupling, r²SCAN's mean masses were 8% off for the electrons of 12 semiconductors and 13% off for the holes of nine, which were mostly too light."}, "notes": ["A carrier's mass is the harmonic mean over directions.", "The distance to the next band is the least at one k-point, among the states within 0.1 eV of the edge.", "Coordinates of k are in the reciprocal axes of the conventional cell.", "The remaining notes are on the crystal's structure and ground state.", "The measured crystal that matches it was made under high pressure, and may be only metastable at normal pressure.", "A real form can lie above another if it is made at high pressure or temperature. DFT can also misrank two forms, as r²SCAN puts rutile above anatase, and hcp Co above bcc.", "The gap in r²SCAN is typically 20 to 30% too narrow, by our tests."], "caution": "The crystal's structure or ground state is in some doubt; see the notes after the results.", "values": {"electron_mass_mₑ": 1.1, "electron_masses_by_direction_mₑ": {"in the ab plane": 1.4, "along c": 0.78}, "electron_density_of_states_mass_mₑ": 2.3, "effective_density_of_conduction_states_at_300_K_per_cm3": 8.5e+19, "conduction_bottom_at": "near k = (0, 0, 0.92)", "distance_to_the_next_conduction_band_eV": 0.0, "hole_mass_mₑ": 1.4, "hole_masses_by_direction_mₑ": {"in the ab plane": 1.5, "along c": 1.3}, "hole_density_of_states_mass_mₑ": 1.9, "effective_density_of_valence_states_at_300_K_per_cm3": 6.7e+19, "valence_top_at": "Γ", "distance_to_the_next_valence_band_eV": 0.26}, "structure": {"cell": {"a": 5.676, "c": 9.021}, "sites": [["Ge", "4a", 0, 0, 0], ["S", "8d", 0.2282, 0.25, 0.125]], "relaxed_in": "r²SCAN", "starting_structure": "a measured one from the Crystallography Open Database"}, "ground_state": {"method": "r²SCAN", "program": "dft", "energy_above_hull_meV_per_atom": 7, "magnetic_order": "none"}, "notes_on_the_results": {"notes": ["The remaining notes are on the crystal's structure and ground state.", "Its volume ends 6% larger than in the measured structure from which it began, which is beyond the usual error.", "The crystal lies 7 meV per atom above another structure of this formula, a measured one (COD 2106673) in space group P2_1/c, whose strongest bonds, judged by their lengths, form layers."]}, "run_times": {"this_property": ["r²SCAN single point with band energies, 5 runs (6 atoms, 75 k-points): from 3 s (bands at 1 k-point) to 40 s (bands at 253 k-points) on 4 vCPUs, summing to 1.7 min.", "r²SCAN single point with band energies, 2 runs (6 atoms, 75 k-points, bands at 320 k-points): 9 to 11 s each on 16 vCPUs (AMD EPYC).", "BoltzTraP2, band interpolation and Boltzmann transport (6 atoms, 5 bands, 626 irreducible k-points): 27 s on 4 vCPUs (AMD EPYC).", "Together these used 14 vCPU-minutes."]}}